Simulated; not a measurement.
{"formula": "SrRhGe3", "space_group": "I4mm", "property": "core-level shift in X-ray photoemission", "of": {"line": "Rh 3d", "reference": "rhodium, in space group 225"}, "method": {"name": "r²SCAN without spin–orbit coupling, with a core electron lifted to the Fermi level on one atom in a supercell of 40 atoms, and the valence electrons relaxed (ΔSCF). Our own script subtracts the reference crystal's result", "program": "VASP 6.6.1", "known_error": "In our tests on 43 lines of metals it missed the measured shifts by 0.3 eV on average, and Pd's and Pt's in intermetallics were about 0.6 too high."}, "notes": ["A positive shift is a higher binding energy than the reference's. The initial-state part is from the level's depth in the ground state, and the screening part is positive where the hole is screened less well than in the reference. Satellites, vibrations and surfaces are left out.", "The level's depth is from the crystal's own cell, and the screening part from two runs of the supercell with the same settings, with the hole and without. There the hole's atom is a species of its own, and the others may have softer PAW files.", "The reference was calculated at its measured structure."], "values": {"binding_energy_from_the_fermi_level_eV": 307.03, "binding_energy_shift_eV": -0.17, "initial_state_part_eV": -0.6, "screening_part_eV": 0.43, "counted_from": "the Fermi level", "reference_counted_from": "the Fermi level"}, "structure": {"cell": {"a": 4.454, "c": 10.135}, "sites": [["Sr", "2a", 0, 0, 0], ["Rh", "2a", 0, 0, 0.351], ["Ge", "2a", 0, 0, 0.5904], ["Ge", "4b", 0, 0.5, 0.2468]], "relaxed_in": "r²SCAN", "starting_structure": "a calculated one from the Open Quantum Materials Database"}, "ground_state": {"method": "r²SCAN", "program": "our DFT code", "energy_above_hull_meV_per_atom": 0, "magnetic_order": "none"}, "run_times": {"this_property": ["VASP, r²SCAN ground state with its core levels, 2 runs: 19 s (1 atom, 25×25×25 k-mesh) and 55 s (5 atoms, 864 k-points) on 16 vCPUs (AMD EPYC).", "VASP, r²SCAN ΔSCF core-level binding energy from a ground state and a core-hole run, 2 runs: 6.5 min (40 atoms, 32 k-points) and 7.0 min (27 atoms, 4×4×4 k-mesh) on 16 vCPUs (AMD EPYC).", "Together these used 3.9 vCPU-hours.", "Its runs, timed or not, include those on its reference."]}}